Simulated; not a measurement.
{"formula": "Cs4Na2ScGaF12", "space_group": "R-3m", "property": "orbital make-up of the electronic states", "method": {"name": "r²SCAN, with Löwdin's projections of the states", "program": "our DFT code", "known_error": "In our tests on 61 crystals, our DFT code and VASP agreed within 0.05 eV on a centre and 1 point on a share nine times in ten, but another choice of orbitals often changes a share by 10 to 60% of itself, and typically moves a centre by 0.1 eV, or by 0.3 for an early metal's d and 0.7 for a metal's p."}, "notes": ["Our DFT code projects the states on free atoms' orbitals, made orthogonal by Löwdin's method, and our own script averages over energy, so counts and shares are approximate.", "A shell's centre is the mean energy of the middle 80% of its filled states, over all its element's atoms, and its marks are the means around their 10% and 90% points. Its count includes its share of the bonds, so a formally empty shell has one too.", "What a shell has below the lowest energy that is counted, as in the 2s bands of N, O and F, is left out, so its count can be short.", "Energies are from the valence-band top, and states are counted down to −12 eV, or −17 for Cs 5p and Ga 4s. A shell may have gaps between its marks, so its centre is a mean and needn't be a level. Weight in a distant band can pull a mark far out, and the centre too.", "The shares of the highest filled and the lowest empty state are means over any states that are degenerate with them. Those within 0.3 eV can differ, since a flatter band nearby can outweigh that state.", "The rest of the states lies in shells that aren't named, such as most elements' outer s, or in no orbital, as between the atoms. At the lowest empty state it is so large that the named shells are a poor description. Most metals' empty p shells aren't projected on, so their neighbours' counts and shares take in part of that weight.", "The empty d shell of Cs isn't projected on, so the other atoms' shares take in part of that weight.", "The d shell of Sc is wide enough to take in part of the neighbours' states, so its weight in the filled states can be too high.", "These states are calculated without spin–orbit coupling, which would split Cs 5p.", "The remaining notes are on the crystal's structure and ground state.", "The gap of a halide in r²SCAN is typically 25 to 35% too narrow, by our tests."], "structure": {"cell": {"a": 6.291, "c": 30.634}, "sites": [["Cs", "6c", 0, 0, 0.1288], ["Cs", "6c", 0, 0, 0.2808], ["Na", "6c", 0, 0, 0.405], ["Sc", "3a", 0, 0, 0], ["Ga", "3b", 0, 0, 0.5], ["F", "18h", 0.1404, 0.8596, 0.4629], ["F", "18h", 0.1525, 0.8475, 0.0377]], "relaxed_in": "r²SCAN", "starting_structure": "a calculated one from the Materials Project"}, "values": {"filled_shells": {"Cs 5p": {"electrons_per_atom": 5.9, "centre_eV": -4.23, "lower_mark_eV": -4.6, "upper_mark_eV": -2.9}, "Sc 3d": {"electrons_per_atom": 1.0, "centre_eV": -1.59, "lower_mark_eV": -2.6, "upper_mark_eV": -1.2}, "Ga 4s": {"electrons_per_atom": 0.4, "centre_eV": -4.16, "lower_mark_eV": -4.7, "upper_mark_eV": -3.8}, "Ga 4p": {"electrons_per_atom": 0.6, "centre_eV": -2.4, "lower_mark_eV": -4.1, "upper_mark_eV": -2.0}, "F 2p": {"electrons_per_atom": 5.7, "centre_eV": -0.87, "lower_mark_eV": -2.4, "upper_mark_eV": -0.2}}, "shares_within_0.3_eV_of_the_valence_band_top_percent": {"F 2p": 97, "the rest": 3}, "shares_within_0.3_eV_of_the_conduction_band_bottom_percent": {"Sc 3d": 86, "F 2p": 9, "the rest": 5}, "shares_of_the_highest_filled_state_percent": {"F 2p": 100}, "shares_of_the_lowest_empty_state_percent": {"Ga 4s": 9, "Sc 3d": 7, "F 2p": 5, "the rest": 80}}, "ground_state": {"method": "r²SCAN", "program": "our DFT code", "energy_above_hull_meV_per_atom": 0, "magnetic_order": "none"}, "notes_on_the_results": {"notes": ["The highest energy at which Cs 5p holds most of the states is −3.77 eV, with no empty range between that and the next filled states."]}, "run_times": {"this_property": ["Our DFT code, r²SCAN single point with density of states (20 atoms, 5×5×5 k-mesh, 11×11×11 k-mesh for the density of states): 24 s on 16 vCPUs (AMD EPYC)."]}}